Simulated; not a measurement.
{"formula": "Hf6CoGa2", "space_group": "P-62m", "property": "surface energy and work function", "of": {"face": "(0 0 0 1)", "terminations": ["Hf3Ga2, with Hf3Co at 1.66 Å beneath it as cut", "Hf3Co, with Hf3Ga2 at 1.66 Å beneath it as cut"]}, "method": {"name": "r²SCAN on a slab", "program": "dft", "known_error": "In our r²SCAN tests on four faces of Fe and Ni, work functions were 0.25 to 1.0 eV too low, and Fe's mean surface energy matched measurement; other magnets' are untested."}, "notes": ["The slab was started in the crystal's magnetic order, and no other was tried at the face.", "The surface stress is rough: in our test on one face of a metal, it went from 0.8 to 1.9 N/m with the mesh and the thickness.", "The cut breaks 29.0 Hf–Hf (3.17 to 3.32 Å), 11.6 Hf–Ga (2.88 Å), 5.8 Hf–Co (2.54 Å) and 3.9 Ga–Ga (3.32 Å) bonds per nm², for the two new faces together.", "The slab's two sides differ, so its energy and stress are their means, and any pair of numbers is in the order of the terminations.", "The slab is bare and stoichiometric. A learned potential (PET-OMat) chose its cut and starting positions, from which r²SCAN relaxed it, with its middle held. A reconstruction may have been missed, and no other thickness was tried.", "The values leave out spin–orbit coupling.", "The remaining notes are on the crystal's structure and ground state.", "r²SCAN puts the magnetic metals Cr, Fe and Co too low in energy beside many of their compounds, so one that has been made can seem unstable, most of all where that element is among its competing phases."], "caution": "The crystal's structure or ground state is in some doubt; see the notes after the results.", "values": {"mean_surface_energy_J_per_m2": 2.01, "work_function_eV": [3.38, 3.47], "mean_tensile_surface_stress_averaged_over_directions_N_per_m": 2.2, "outer_atoms_move_out_from_slab_middle_A": [{"Hf": -0.1, "Ga": -0.18}, {"Hf": -0.17, "Co": -0.01}]}, "structure": {"cell": {"a": 7.724, "c": 3.323}, "sites": [["Hf", "3f", 0.4011, 0, 0], ["Hf", "3g", 0.7514, 0, 0.5], ["Co", "1a", 0, 0, 0], ["Ga", "2d", "1/3", "2/3", 0.5]], "relaxed_in": "r²SCAN", "starting_structure": "a calculated one from the Materials Project", "slab": {"atoms": 36, "thickness_A": 13.3, "surface_cell": {"a": 7.72, "b": 7.72, "gamma": 120.0}}}, "ground_state": {"method": "r²SCAN", "program": "dft", "energy_above_hull_meV_per_atom": 11, "magnetic_order": "ferromagnetic", "kind_of_order_is_decided_in_this_method": false}, "notes_on_the_results": {"notes": ["The remaining notes are on the crystal's structure and ground state.", "The magnetic order is undecided, since the lowest states are too close to rank with confidence. DFT often gives a metal weak moments that the real one lacks, so this one's may not be real.", "The moments vanish in a run with spin–orbit coupling, so the magnetic order that is given may exist only without it."]}, "run_times": {"this_property": ["The learned potential PET-OMat, first guess at the structure, which DFT may not use (9 atoms): 8 s on 4 vCPUs (Intel Xeon).", "The learned potential PET-OMat, screening and relaxations of candidate slabs, 3 runs (at most 96 atoms): from 29 s (1 face) to 2.5 min (8 faces) on 16 vCPUs, summing to 3.6 min.", "r²SCAN relaxation in a fixed cell (27 atoms, 33 k-points, spin-polarised, cell with vacuum, 7 steps): 12 s on one H100 GPU.", "r²SCAN relaxation in a fixed cell, 2 runs (spin-polarised, cell with vacuum): 1.8 min (18 atoms, 55 k-points, 5 steps) and 2.3 min (36 atoms, 25 k-points, 6 steps) on 16 vCPUs (AMD EPYC).", "r²SCAN single point (27 atoms, 85 k-points, spin-polarised, cell with vacuum): 14 min on 4 vCPUs (AMD EPYC 9R45).", "r²SCAN single point, 7 runs (spin-polarised): from 55 s (9 atoms, 980 k-points) to 3.8 min (9 atoms, 1,445 k-points) on 16 vCPUs (AMD EPYC), summing to 15 min.", "r²SCAN single point (9 atoms, 1,445 k-points, spin-polarised): 12 s on one H100 GPU.", "Together these used 6.9 vCPU-hours and 24 s of an H100.", "These runs were for 3 cuts of its faces together."]}}